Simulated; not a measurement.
{"formula": "Ca2RuO4", "space_group": "Pbca", "property": "orbital make-up of the electronic states", "method": {"name": "r²SCAN, with Löwdin's projections of the states", "program": "our DFT code", "known_error": "In our tests on 61 crystals, our DFT code and VASP agreed within 0.05 eV on a centre and 1 point on a share nine times in ten, but another choice of orbitals often changes a share by 10 to 60% of itself, and typically moves a centre by 0.1 eV, or by 0.3 for an early metal's d and 0.7 for a metal's p."}, "notes": ["Our DFT code projects the states on free atoms' orbitals, made orthogonal by Löwdin's method, and our own script averages over energy, so counts and shares are approximate.", "A shell's centre is the mean energy of the middle 80% of its filled states, over all its element's atoms, and its marks are the means around their 10% and 90% points. Its count includes its share of the bonds, so a formally empty shell has one too.", "What a shell has below the lowest energy that is counted, as in the 2s bands of N, O and F, is left out, so its count can be short.", "Energies are from the valence-band top, and states are counted down to −12 eV. A shell may have gaps between its marks, so its centre is a mean and needn't be a level. Weight in a distant band can pull a mark far out, and the centre too.", "The shares of the highest filled and the lowest empty state are means over any states that are degenerate with them. Those within 0.3 eV can differ, since a flatter band nearby can outweigh that state.", "The rest of the states lies in shells that aren't named, such as most elements' outer s, or in no orbital, as between the atoms. Most metals' empty p shells aren't projected on, so their neighbours' counts and shares take in part of that weight.", "The empty d shell of Ca is projected on for the shares, and not for the counts.", "The d shell of Ca is wide enough to take in part of the neighbours' states, so its weight in the filled states can be too high.", "The remaining notes are on the crystal's structure and ground state.", "r²SCAN can choose the wrong magnetic order, or give one to a crystal that really has none."], "caution": "The crystal's structure or ground state is in some doubt; see the notes after the results.", "structure": {"cell": {"a": 5.356, "b": 5.728, "c": 11.631}, "sites": [["Ca", "8c", -0.0004, 0.0675, 0.3532], ["Ru", "4a", 0, 0, 0], ["O", "8c", 0.0754, 0.0248, 0.8357], ["O", "8c", 0.1897, 0.1965, 0.5295]], "relaxed_in": "r²SCAN", "starting_structure": "a measured one from the Crystallography Open Database"}, "values": {"filled_shells": {"Ru 4d": {"electrons_per_atom": 5.9, "centre_eV": -3.85, "lower_mark_eV": -6.5, "upper_mark_eV": -0.4}, "O 2p": {"electrons_per_atom": 5.1, "centre_eV": -3.86, "lower_mark_eV": -6.1, "upper_mark_eV": -2.0}}, "shares_within_0.3_eV_of_the_valence_band_top_percent": {"Ru 4d": 67, "O 2p": 28, "Ca 3d": 2, "the rest": 3}, "shares_within_0.3_eV_of_the_conduction_band_bottom_percent": {"Ru 4d": 67, "O 2p": 25, "Ca 3d": 5, "the rest": 3}, "shares_of_the_highest_filled_state_percent": {"Ru 4d": 65, "O 2p": 30, "Ca 3d": 2, "the rest": 3}, "shares_of_the_lowest_empty_state_percent": {"Ru 4d": 66, "O 2p": 23, "Ca 3d": 8, "the rest": 3}}, "ground_state": {"method": "r²SCAN", "program": "our DFT code", "energy_above_hull_meV_per_atom": 21, "magnetic_order": "antiferromagnetic"}, "notes_on_the_results": {"notes": ["The remaining notes are on the crystal's structure and ground state.", "Without a U, the gap in r²SCAN of a compound with moments on an open d shell can be several times too narrow.", "The ground state leaves out spin–orbit coupling, which is strong on Ru, and can change or remove the moments, and with them the order and any gap."]}, "run_times": {"this_property": ["Our DFT code, r²SCAN single point with density of states, 2 runs (28 atoms, 90 k-points, 550-point k-mesh for the density of states, spin-polarised): 3.8 to 4.1 min each on 16 vCPUs (AMD EPYC).", "Of these, the runs added for the analysis of the shells used 60 vCPU-minutes.", "Of these, the runs added for the analysis of the band edges used 66 vCPU-minutes."]}}